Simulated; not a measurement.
{"formula": "NbNi9Ge2", "space_group": "P4/mmm", "property": "relaxed structure and formation energy", "method": {"name": "r²SCAN", "program": "dft", "known_error": "On alloys and other crystals with few anions or none in our tests, it missed measured formation enthalpies by 0.05 eV per atom and volumes by 1.5% on average. Its competing phases and elements may have used any of our builds. Put on one zero, their energies agreed within 0.13 meV per atom in nine of ten, but about one magnetic run in fifty ended in another state."}, "notes": ["A learned potential took the relaxation's first steps, and DFT finished it. No distortion of lower symmetry was looked for, except any that an order of spins or orbitals brings, so the crystal may be unstable against one.", "The hull is built from a list of measured and predicted phases of these elements, in the same method. Most of those were relaxed by a learned potential and then loosely by DFT, which in a few left the potential's cell as it was.", "In our tests the cohesive energies of 22 transition metals missed by 0.4 eV per atom on average, and a compound carries its elements' errors in proportion.", "The states at the Fermi level are averaged over about 0.1 eV.", "A label such as Ni1 counts that element's sites, in the structure's order.", "The formation energy is relative to bcc Nb, ferromagnetic fcc Ni and diamond Ge.", "Our list of phases has no other structure of this formula, so none was compared."], "structure": {"cell": {"a": 3.58, "c": 10.647}, "sites": [["Nb", "1a", 0, 0, 0], ["Ni", "1c", 0.5, 0.5, 0], ["Ni", "2e", 0, 0.5, 0.5], ["Ni", "2h", 0.5, 0.5, 0.3357], ["Ni", "4i", 0, 0.5, 0.1708], ["Ge", "2g", 0, 0, 0.3387]], "relaxed_in": "r²SCAN", "before_relaxation": {"source": "a calculated one from the Alexandria database", "space_group": "P4/mmm", "cell": {"a": 3.621, "c": 10.798}, "sites": [["Nb", "1a", 0, 0, 0], ["Ni", "1c", 0.5, 0.5, 0], ["Ni", "2e", 0, 0.5, 0.5], ["Ni", "2h", 0.5, 0.5, 0.3353], ["Ni", "4i", 0, 0.5, 0.1706], ["Ge", "2g", 0, 0, 0.3393]]}}, "values": {"formation_energy_eV_per_atom": -0.248, "energy_above_hull_meV_per_atom": 9, "cohesive_energy_eV_per_atom": 4.92, "band_gap_eV": 0.0, "states_at_fermi_level_per_eV_per_atom": 0.33, "unenhanced_sommerfeld_coefficient_mJ_per_K2_per_mol_of_atoms": 0.79, "density_g_per_cm3": 9.32, "volume_Å3_per_atom": 11.37, "magnetic_order": "none", "dimensions_of_bonding": 3, "is_polar": false, "nearest_neighbours_Å": {"Ni–Ge": 2.48, "Ni–Ni": 2.5, "Nb–Ni": 2.53}, "neighbours": {"Nb": "12 Ni (4 at 2.53 and 8 at 2.55 Å) [cuboctahedron]", "Ni1": "4 Nb at 2.53 Å and 8 Ni at 2.55 Å [cuboctahedron]", "Ni2": "4 Ge at 2.48 Å and 8 Ni (4 at 2.50 and 4 at 2.53 Å) [cuboctahedron]", "Ni3": "8 Ni (4 at 2.50 and 4 at 2.51 Å) and 4 Ge at 2.53 Å [cuboctahedron]", "Ni4": "8 Ni (2 at 2.51, 4 at 2.53 and 2 at 2.55 Å), 2 Ge at 2.53 Å and 2 Nb at 2.55 Å [cuboctahedron]", "Ge": "12 Ni (4 at 2.48 and 8 at 2.53 Å) [cuboctahedron]"}, "shortest_distances_of_other_pairs_Å": {"Ge–Ge": 3.43, "Nb–Nb": 3.58, "Nb–Ge": 3.61}, "lowest_mixture_of_other_formulas": [{"formula": "Ni3Ge", "space_group": "Pm-3m", "share_of_atoms": 0.667, "formation_energy_eV_per_atom": -0.244, "structure_is_from": "the Materials Project"}, {"formula": "NbNi3", "space_group": "Pmmn", "share_of_atoms": 0.333, "formation_energy_eV_per_atom": -0.281, "structure_is_from": "the Materials Project"}], "energy_above_that_mixture_meV_per_atom": 9}, "notes_on_the_results": {"notes": ["The relaxed crystal is itself among the listed phases, one from Alexandria.", "No lower state came from starting with parallel or opposed spins."]}, "run_times": {"relaxation_and_ground_state": ["The learned potential PET-OMat, first guess at the structure, which DFT may not use (12 atoms): 9 s on 4 vCPUs (AMD EPYC).", "r²SCAN single point, 9 runs (12 atoms): from 10 s (256 k-points, light settings) to 37 s (256 k-points, spin-polarised, light settings) on 4 vCPUs (AMD EPYC), summing to 3.2 min.", "r²SCAN single point, 2 runs (24 atoms, 128 k-points, spin-polarised, light settings): 20 to 23 s each on 16 vCPUs (AMD EPYC).", "r²SCAN relaxation (12 atoms, 288 k-points, 5 steps): 7 s on 16 vCPUs (AMD EPYC).", "r²SCAN single point with band energies (12 atoms, 324 k-points, bands at 164 k-points): 7 s on 16 vCPUs (AMD EPYC).", "Together these used 29 vCPU-minutes."]}}